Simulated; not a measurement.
{"series": "A molecule breaks one of a surface atom's bonds (the proton's relay: none; the surface: Si₀.₅Ge₀.₅(100)-(2×1), with one Cl on each dimer atom; the site: 2; the bond: to *Si (a back bond); the atom's end groups: Cl₃; the atom's bonds to the solid: 1; the earlier steps: 2 × Cl₂)", "what_changes": "the etchant", "about": "These values are gathered from the members' own records, and the series may have further members that aren't given here. A pair of members is compared in the methods that have both. The methods disagree on it if two put it in opposite orders, each by more than any stated margin, and it's otherwise too close to tell if one is within that margin. Signs are counted likewise. A percentage is null where the mean size is within the margin. Agreement between methods doesn't show that they're right.", "quantities": [{"quantity": "the reaction energy, in eV", "methods_and_checks": [{"for": ["Cl₂"], "about": "Plane-wave PAW DFT on slabs in the DFT code, with no zero-point terms. A learned potential proposed the structures, r²SCAN+rVV10 converged them, and any other method is a single point on those. Where 17 saddles from the same search were set against experiments, mostly for small molecules on silicon and metals, r²SCAN+rVV10's energy from the gas was off by 0.38 eV on average (70% of their mean size), and too low in 16. Against seven measured activation energies of eliminations from silanes, halodisilanes and germanes in the gas, r²SCAN+rVV10 with zero-point terms was off by 0.18 eV on average (8%), and missed our mark on the changes between like reactions (0.28 eV off, or about 100% of their mean size). On those molecules ωB97M-V (7%) and CCSD(T) (5%) met our marks. The highest step of one atom's removal didn't predict the measured activation energies of eight whole etches of Si and SiO₂, and missed our mark. Three of those, all by halogens or their atoms, had a stage for which no path to a stable product was found, and the other five were off by 0.8 eV on average (about 80%). RPBE has no dispersion term, so can put a state that dispersion binds, as it does a large adsorbed molecule, far too high. The methods' agreement is therefore also counted without it."}, {"for": ["HCl"], "about": "Plane-wave PAW DFT on slabs in the DFT code, with no zero-point terms. A learned potential proposed the structures, r²SCAN+rVV10 converged them, and any other method is a single point on those. Where 17 saddles from the same search were set against experiments, mostly for small molecules on silicon and metals, r²SCAN+rVV10's energy from the gas was off by 0.38 eV on average (70% of their mean size), and too low in 16. Against seven measured activation energies of eliminations from silanes, halodisilanes and germanes in the gas, r²SCAN+rVV10 with zero-point terms was off by 0.18 eV on average (8%), and missed our mark on the changes between like reactions (0.28 eV off, or about 100% of their mean size). On those molecules ωB97M-V (7%) and CCSD(T) (5%) met our marks. The highest step of one atom's removal didn't predict the measured activation energies of eight whole etches of Si and SiO₂, and missed our mark. Three of those, all by halogens or their atoms, had a stage for which no path to a stable product was found, and the other five were off by 0.8 eV on average (about 80%). RPBE has no dispersion term, so can put a state that dispersion binds, as it does a large adsorbed molecule, far too high. The methods' agreement is therefore also counted without it. A value “on a cluster” is a hybrid's on the slab, corrected to the named method on a cluster that is cut from it, and so isn't independent of that hybrid's."}], "members": [{"member": "Cl₂", "note": "Its own record lists a doubt. Earlier steps left its group in a pit, and the value includes the relief of any strain there. Its layer is crowded, and the value includes that strain or its relief.", "r²SCAN+rVV10": -3.62, "HSE06-D3(BJ)": -3.41, "rev-vdW-DF2": -3.29, "RPBE": -4.44, "ωB97M-V": -3.49}, {"member": "HCl", "note": "Its own record lists a doubt. Earlier steps left its group in a pit, and the value includes the relief of any strain there. Its layer is crowded, and the value includes that strain or its relief.", "r²SCAN+rVV10": -1.87, "CCSD(T) on a cluster": -1.83, "HSE06-D3(BJ)": -1.67, "rev-vdW-DF2": -1.68, "RPBE": -3.26, "ωB97M-V on a cluster": -1.83}], "agreement": {"margin": 0.03, "all methods but RPBE and CCSD(T) on a cluster and ωB97M-V on a cluster": {"on_each_member's_sign": {"agree": 2, "disagree": 0}, "on_each_pair's_order": {"agree": 1, "disagree": 0}}, "all methods": {"on_each_member's_sign": {"agree": 2, "disagree": 0}, "on_each_pair's_order": {"agree": 1, "disagree": 0}}, "HSE06-D3(BJ) against r²SCAN+rVV10": {"on_each_member's_sign": {"agree": 2, "disagree": 0}, "on_each_pair's_order": {"agree": 1, "disagree": 0}, "mean_difference": 0.205, "mean_absolute_difference_as_percent_of_the_mean_size": 7.5, "mean_absolute_difference_in_changes_between_members_as_percent_of_their_mean_size": 0.6}, "rev-vdW-DF2 against r²SCAN+rVV10": {"on_each_member's_sign": {"agree": 2, "disagree": 0}, "on_each_pair's_order": {"agree": 1, "disagree": 0}, "mean_difference": 0.26, "mean_absolute_difference_as_percent_of_the_mean_size": 9.5, "mean_absolute_difference_in_changes_between_members_as_percent_of_their_mean_size": 8.0}, "RPBE against r²SCAN+rVV10": {"on_each_member's_sign": {"agree": 2, "disagree": 0}, "on_each_pair's_order": {"agree": 1, "disagree": 0}, "mean_difference": -1.1, "mean_absolute_difference_as_percent_of_the_mean_size": 40.3, "mean_absolute_difference_in_changes_between_members_as_percent_of_their_mean_size": 32.6}}}]}